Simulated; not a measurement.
{"series": "Exchange of X in VX4 with H2O, in the gas", "what_changes": "the ligand X", "about": "These values are gathered from the members' own records, and the series may have further members that aren't given here. A pair of members is compared in the methods that have both. The methods disagree on it if two put it in opposite orders, each by more than any stated margin, and it's otherwise too close to tell if one is within that margin. Signs are counted likewise. A percentage is null where the mean size is within the margin. Agreement between methods doesn't show that they're right.", "quantities": [{"quantity": "the reaction's enthalpy at 298 K, in kJ/mol", "methods_and_checks": ["Single points, in Gaussian bases, on PBE0-D3(BJ) structures, with shared vibrational and spin–orbit terms. CCSD(T) is in a triple-zeta basis, with MP2's correction to quadruple zeta. A member may never have been made. The check that follows covers only the members that are marked as within it. On 30 measured exchange enthalpies (nearly all the mean, per ligand, of replacing all of a centre's halides, methyls or hydrides with HF or water), ωB97M-V is off by a mean of 5 kJ/mol (11%), and passes the marks that were set beforehand."], "members": [{"member": "VH4 (X = H)", "note": "CCSD(T) is unsure for VH4, whose T1 diagnostic is 0.046.", "ωB97M-V": -173.2, "PBE0-D3(BJ)": -175.0, "r²SCAN-D4": -192.6, "ωB97M(2)": -188.0, "CCSD(T)": -183.2}, {"member": "VMe4 (X = Me)", "ωB97M-V": -155.8, "PBE0-D3(BJ)": -153.3, "r²SCAN-D4": -161.9, "ωB97M(2)": -161.1, "CCSD(T)": -158.2}, {"member": "VEt4 (X = Et)", "ωB97M-V": -157.1, "PBE0-D3(BJ)": -152.5, "r²SCAN-D4": -160.6, "ωB97M(2)": -159.4, "CCSD(T)": -156.0}, {"member": "VF4 (X = F)", "ωB97M-V": 22.7, "PBE0-D3(BJ)": 20.1, "r²SCAN-D4": 23.7, "ωB97M(2)": 21.3, "CCSD(T)": 13.9}, {"member": "VCl4 (X = Cl)", "ωB97M-V": 2.9, "PBE0-D3(BJ)": 10.4, "r²SCAN-D4": 9.1, "ωB97M(2)": 10.8, "CCSD(T)": 7.0}, {"member": "VBr4 (X = Br)", "ωB97M-V": 5.0, "PBE0-D3(BJ)": 16.9, "r²SCAN-D4": 14.2, "ωB97M(2)": 27.1, "CCSD(T)": 15.7}, {"member": "VI4 (X = I)", "note": "The DFT code warned of VI4 in CCSD(T) (reference not lowest), so that method's value is less sure.", "ωB97M-V": -1.3, "PBE0-D3(BJ)": 16.6, "r²SCAN-D4": 11.2, "ωB97M(2)": 36.6, "CCSD(T)": 16.1}, {"member": "V(NMe2)4 (X = NMe2, dimethylamido)", "ωB97M-V": -28.3, "PBE0-D3(BJ)": -24.4, "r²SCAN-D4": -28.1, "ωB97M(2)": -22.6}, {"member": "V(NEtMe)4 (X = NEtMe, ethylmethylamido)", "ωB97M-V": -31.1, "PBE0-D3(BJ)": -27.7, "r²SCAN-D4": -32.5, "ωB97M(2)": -25.7}, {"member": "V(NEt2)4 (X = NEt2, diethylamido)", "ωB97M-V": -34.4, "PBE0-D3(BJ)": -31.9, "r²SCAN-D4": -38.5, "ωB97M(2)": -29.6}, {"member": "V(OMe)4 (X = OMe, methoxo)", "ωB97M-V": 10.6, "PBE0-D3(BJ)": 13.3, "r²SCAN-D4": 15.4, "ωB97M(2)": 13.6, "CCSD(T)": 15.1}, {"member": "V(OEt)4 (X = OEt, ethoxo)", "ωB97M-V": 13.7, "PBE0-D3(BJ)": 14.8, "r²SCAN-D4": 15.1, "ωB97M(2)": 17.4}, {"member": "V(OiPr)4 (X = OiPr, isopropoxo)", "ωB97M-V": 15.8, "PBE0-D3(BJ)": 17.1, "r²SCAN-D4": 16.4, "ωB97M(2)": 20.5}, {"member": "V(OtBu)4 (X = OtBu, tert-butoxo)", "ωB97M-V": 21.8, "PBE0-D3(BJ)": 21.4, "r²SCAN-D4": 20.7, "ωB97M(2)": 26.2}], "agreement": {"margin": 4.0, "all methods": {"on_each_member's_sign": {"agree": 12, "disagree": 0, "too_close_to_tell": 2}, "on_each_pair's_order": {"agree": 67, "disagree": 11, "too_close_to_tell": 13}}, "PBE0-D3(BJ) against ωB97M-V": {"on_each_member's_sign": {"agree": 12, "disagree": 0, "too_close_to_tell": 2}, "on_each_pair's_order": {"agree": 71, "disagree": 1, "too_close_to_tell": 19}, "mean_difference": 3.89, "mean_absolute_difference_as_percent_of_the_mean_size": 9.5, "mean_absolute_difference_in_changes_between_members_as_percent_of_their_mean_size": 7.9}, "r²SCAN-D4 against ωB97M-V": {"on_each_member's_sign": {"agree": 12, "disagree": 0, "too_close_to_tell": 2}, "on_each_pair's_order": {"agree": 77, "disagree": 0, "too_close_to_tell": 14}, "mean_difference": 0.0214, "mean_absolute_difference_as_percent_of_the_mean_size": 10.6, "mean_absolute_difference_in_changes_between_members_as_percent_of_their_mean_size": 11.2}, "ωB97M(2) against ωB97M-V": {"on_each_member's_sign": {"agree": 12, "disagree": 0, "too_close_to_tell": 2}, "on_each_pair's_order": {"agree": 69, "disagree": 11, "too_close_to_tell": 11}, "mean_difference": 5.41, "mean_absolute_difference_as_percent_of_the_mean_size": 18.3, "mean_absolute_difference_in_changes_between_members_as_percent_of_their_mean_size": 17.0}, "CCSD(T) against ωB97M-V": {"on_each_member's_sign": {"agree": 6, "disagree": 0, "too_close_to_tell": 2}, "on_each_pair's_order": {"agree": 19, "disagree": 1, "too_close_to_tell": 8}, "mean_difference": 2.08, "mean_absolute_difference_as_percent_of_the_mean_size": 11.2, "mean_absolute_difference_in_changes_between_members_as_percent_of_their_mean_size": 11.6}}}, {"quantity": "the saddle point's enthalpy over the separate reactants at 298 K, in kJ/mol", "methods_and_checks": ["Single points, in Gaussian bases, on PBE0-D3(BJ) structures, with shared vibrational and spin–orbit terms. CCSD(T) is in a triple-zeta basis, with MP2's correction to quadruple zeta. A member may never have been made. The check that follows covers only the members that are marked as within it. A check on 9 measured activation energies (of β-hydride elimination from alkyls of B, Al and Ga, and of the decay of SiH4, Si2H6 and GeH4) missed its marks, as only 5 gave a saddle in PBE0. With ωB97M-V added for such saddles, 9 of the same cases give one, and ωB97M-V is off by a mean of 10 kJ/mol (6.3%), and most on Si2H6, whose saddle lies under its products. Its changes between like molecules are 83% off, and too few are clear for a verdict. Any complex of the two reactants isn't calculated here. Where a Lewis acid meets a base such as NH3 or H2O, the barrier from their complex can be higher by 100 kJ/mol or more."], "members": [{"member": "VMe4 (X = Me)", "ωB97M-V": 31.1, "PBE0-D3(BJ)": 22.0, "r²SCAN-D4": 12.8, "ωB97M(2)": 23.6, "CCSD(T)": 23.2}, {"member": "VEt4 (X = Et)", "ωB97M-V": 34.0, "PBE0-D3(BJ)": 28.2, "r²SCAN-D4": 17.5, "ωB97M(2)": 27.3, "CCSD(T)": 27.6}, {"member": "VF4 (X = F)", "note": "In enthalpy the saddle lies below the separate products, so parting those takes more than this barrier.", "ωB97M-V": 20.8, "PBE0-D3(BJ)": 17.6, "r²SCAN-D4": 7.7, "ωB97M(2)": 22.4, "CCSD(T)": 17.7}, {"member": "VCl4 (X = Cl)", "ωB97M-V": 38.7, "PBE0-D3(BJ)": 33.4, "r²SCAN-D4": 27.5, "ωB97M(2)": 46.0, "CCSD(T)": 42.3}, {"member": "VBr4 (X = Br)", "ωB97M-V": 42.5, "PBE0-D3(BJ)": 38.0, "r²SCAN-D4": 32.8, "ωB97M(2)": 58.7, "CCSD(T)": 47.5}, {"member": "VI4 (X = I)", "note": "The DFT code warned of VI4 in CCSD(T) (reference not lowest), so that method's value is less sure.", "ωB97M-V": 44.5, "PBE0-D3(BJ)": 40.0, "r²SCAN-D4": 33.8, "ωB97M(2)": 71.1, "CCSD(T)": 50.9}, {"member": "V(NMe2)4 (X = NMe2, dimethylamido)", "ωB97M-V": 17.0, "PBE0-D3(BJ)": 15.2, "r²SCAN-D4": 6.8, "ωB97M(2)": 10.9}, {"member": "V(NEtMe)4 (X = NEtMe, ethylmethylamido)", "ωB97M-V": 11.6, "PBE0-D3(BJ)": 12.0, "r²SCAN-D4": 0.5, "ωB97M(2)": 6.7}, {"member": "V(NEt2)4 (X = NEt2, diethylamido)", "ωB97M-V": 27.2, "PBE0-D3(BJ)": 27.6, "r²SCAN-D4": 17.2, "ωB97M(2)": 21.6}, {"member": "V(OMe)4 (X = OMe, methoxo)", "ωB97M-V": 17.6, "PBE0-D3(BJ)": 16.2, "r²SCAN-D4": 7.1, "ωB97M(2)": 15.6, "CCSD(T)": 14.1}, {"member": "V(OEt)4 (X = OEt, ethoxo)", "ωB97M-V": 15.8, "PBE0-D3(BJ)": 13.5, "r²SCAN-D4": 4.1, "ωB97M(2)": 15.7}, {"member": "V(OiPr)4 (X = OiPr, isopropoxo)", "note": "In enthalpy the saddle lies below the separate products, so parting those takes more than this barrier.", "ωB97M-V": 15.5, "PBE0-D3(BJ)": 16.1, "r²SCAN-D4": 5.2, "ωB97M(2)": 15.5}, {"member": "V(OtBu)4 (X = OtBu, tert-butoxo)", "ωB97M-V": 41.1, "PBE0-D3(BJ)": 40.6, "r²SCAN-D4": 32.7, "ωB97M(2)": 40.6}], "agreement": {"margin": 4.0, "all methods": {"on_each_member's_sign": {"agree": 12, "disagree": 0, "too_close_to_tell": 1}, "on_each_pair's_order": {"agree": 55, "disagree": 1, "too_close_to_tell": 22}}, "PBE0-D3(BJ) against ωB97M-V": {"on_each_member's_sign": {"agree": 13, "disagree": 0}, "on_each_pair's_order": {"agree": 58, "disagree": 0, "too_close_to_tell": 20}, "mean_difference": -2.85, "mean_absolute_difference_as_percent_of_the_mean_size": 11.1, "mean_absolute_difference_in_changes_between_members_as_percent_of_their_mean_size": 24.3}, "r²SCAN-D4 against ωB97M-V": {"on_each_member's_sign": {"agree": 12, "disagree": 0, "too_close_to_tell": 1}, "on_each_pair's_order": {"agree": 58, "disagree": 0, "too_close_to_tell": 20}, "mean_difference": -11.7, "mean_absolute_difference_as_percent_of_the_mean_size": 42.4, "mean_absolute_difference_in_changes_between_members_as_percent_of_their_mean_size": 20.8}, "ωB97M(2) against ωB97M-V": {"on_each_member's_sign": {"agree": 13, "disagree": 0}, "on_each_pair's_order": {"agree": 60, "disagree": 0, "too_close_to_tell": 18}, "mean_difference": 1.41, "mean_absolute_difference_as_percent_of_the_mean_size": 23.8, "mean_absolute_difference_in_changes_between_members_as_percent_of_their_mean_size": 74.9}, "CCSD(T) against ωB97M-V": {"on_each_member's_sign": {"agree": 7, "disagree": 0}, "on_each_pair's_order": {"agree": 17, "disagree": 0, "too_close_to_tell": 4}, "mean_difference": -0.843, "mean_absolute_difference_as_percent_of_the_mean_size": 15.7, "mean_absolute_difference_in_changes_between_members_as_percent_of_their_mean_size": 55.3}}}]}